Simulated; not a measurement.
{"formula": "HfZrAl", "space_group": "P6_3/mmc", "property": "relaxed structure and formation energy", "method": {"name": "r²SCAN", "program": "dft", "known_error": "On alloys and other crystals with few anions or none in our tests, it missed measured formation enthalpies by 0.05 eV per atom and volumes by 1.5% on average. Its competing phases and elements may have used any of our builds. Put on one zero, their energies agreed within 0.13 meV per atom in nine of ten, but about one magnetic run in fifty ended in another state."}, "notes": ["A learned potential took the relaxation's first steps, and DFT finished it. No distortion of lower symmetry was looked for, except any that an order of spins or orbitals brings, so the crystal may be unstable against one.", "The values with spin–orbit coupling rest on a further run, with no atom moved. All the others leave it out.", "The hull is built from a list of measured and predicted phases of these elements, in the same method. Most of those were relaxed by a learned potential and then loosely by DFT, which in a few left the potential's cell as it was.", "In our tests the cohesive energies of 22 transition metals missed by 0.4 eV per atom on average, and a compound carries its elements' errors in proportion.", "The states at the Fermi level are averaged over about 0.1 eV.", "The formation energy is relative to hcp Hf, ω-Zr (lower in r²SCAN than its usual form) and fcc Al.", "Our list of phases has no other structure of this formula, so none was compared."], "values": {"formation_energy_eV_per_atom": -0.343, "energy_above_hull_meV_per_atom": 46, "cohesive_energy_eV_per_atom": 5.56, "band_gap_eV": 0.0, "states_at_fermi_level_per_eV_per_atom": 0.86, "unenhanced_sommerfeld_coefficient_mJ_per_K2_per_mol_of_atoms": 2.02, "density_g_per_cm3": 8.15, "volume_Å3_per_atom": 20.15, "magnetic_order": "none", "formation_energy_with_spin_orbit_eV_per_atom": -0.344, "band_gap_with_spin_orbit_eV": 0.0, "states_at_fermi_level_with_spin_orbit_per_eV_per_atom": 0.86, "dimensions_of_bonding": 3, "is_polar": false, "nearest_neighbours_Å": {"Hf–Al": 2.8, "Zr–Zr": 2.96}, "neighbours": {"Hf": "5 Al (3 at 2.80 and 2 at 2.96 Å) and 6 Zr at 3.17 Å", "Zr": "2 Zr at 2.96 Å, 6 Hf at 3.17 Å and 6 Al at 3.17 Å", "Al": "5 Hf (3 at 2.80 and 2 at 2.96 Å) and 6 Zr at 3.17 Å"}, "lowest_mixture_of_other_formulas": [{"formula": "Zr4Al3", "space_group": "P6/mmm", "share_of_atoms": 0.389, "formation_energy_eV_per_atom": -0.512, "structure_is_from": "the Materials Project"}, {"formula": "Hf2Zr2Al3", "space_group": "P6/mmm", "share_of_atoms": 0.389, "formation_energy_eV_per_atom": -0.49, "structure_is_from": "OQMD"}, {"formula": "Hf", "share_of_atoms": 0.222}], "energy_above_that_mixture_meV_per_atom": 46}, "structure": {"cell": {"a": 4.856, "c": 5.919}, "sites": [["Hf", "2c", "1/3", "2/3", 0.25], ["Zr", "2a", 0, 0, 0], ["Al", "2d", "1/3", "2/3", 0.75]], "relaxed_in": "r²SCAN", "before_relaxation": {"source": "a calculated one from the Alexandria database", "space_group": "P6_3/mmc", "cell": {"a": 4.867, "c": 5.935}, "sites": [["Hf", "2c", "1/3", "2/3", 0.25], ["Zr", "2a", 0, 0, 0], ["Al", "2d", "1/3", "2/3", 0.75]]}}, "notes_on_the_results": {"notes": ["No lower state came from starting with parallel or opposed spins."]}, "run_times": {"relaxation_and_ground_state": ["The learned potential PET-MAD, first guess at the structure, which DFT may not use (6 atoms): 10 s on 4 vCPUs (Intel Xeon).", "r²SCAN single point, 11 runs: from 7 s (6 atoms, 384 k-points, light settings) to 25 s (12 atoms, 192 k-points, spin-polarised, light settings) on 4 vCPUs (AMD EPYC), summing to 2.2 min.", "r²SCAN single point, 5 runs (12 atoms, 192 k-points, spin-polarised, light settings): 9 to 19 s each on 16 vCPUs (AMD EPYC), summing to 59 s.", "r²SCAN relaxation (6 atoms, 448 k-points, 4 steps): 12 s on 4 vCPUs (AMD EPYC).", "r²SCAN single point with band energies (6 atoms, 448 k-points, bands at 162 k-points): 13 s on 4 vCPUs (AMD EPYC).", "r²SCAN single point with density of states (6 atoms, 180 k-points, 1,440-point k-mesh for the density of states): 10 s on 4 vCPUs (AMD EPYC).", "r²SCAN+SOC single point with density of states (6 atoms, 180 k-points, 1,440-point k-mesh for the density of states): 11 s on 16 vCPUs (AMD EPYC).", "Together these used 31 vCPU-minutes."]}}